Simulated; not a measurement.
{"material": "amorphous Al₂O₃", "defect": "Br in place of O", "method": "These results are calculated by density functional theory, in the hybrid HSE06 unless a key names another functional. The film is modelled by 6 periodic cells, with no surface, which were chosen from 8 for a low energy and a wide gap. First the learned potential PET-MAD-S 1.6 quenched them from the melt at about 60 K/ps, with springs to keep hot anions from pairing. r²SCAN then aged each by keeping whichever of over 100 local disturbances lowered it, and r²SCAN+rVV10 relaxed it to zero stress. Plain r²SCAN then relaxed its atoms once more. Each site is a random O atom of a cell. The film only relaxes about the defect, and isn't melted or annealed with it, so an impurity that was there during growth may be bonded otherwise. Our plane-wave PAW DFT code relaxed each charge at fixed volume and spin, first in r²SCAN (500 eV) from distorted starts and from the neighbouring charges' structures, and then in HSE06 (450 eV) from the best of those, at the k-point (¼, ¼, ¼), with Γ too for the band edges. Spin–orbit coupling and zero-point motion are left out. Charged cells have Kumagai and Oba's correction, and vertical levels that of Gake et al., both in our own code, with the film's dielectric constants from perturbation theory in r²SCAN, at Γ in one to three of its cells.", "known_error": "In our tests, mostly on vacancies, H and main-group guests in oxides and nitrides, a site's thermodynamic level in HSE06 moved by 0.05 eV in VASP at the same structures (root mean square), by 0.2 in a cell four times as large, and by 0.2 with 60% more starts, which moved a mean of six sites by 0.1. Most hardly moved, and a few by 1 eV or more. Those starts moved HSE06's vertical levels by 0.4 eV, and formation energies in both HSE06 and r²SCAN by 0.2, apart from two sites in Si₃N₄. Where we compared them, HSE06's gaps of such cells lay from about 1.5 eV under measured ones (SiO₂ and AlN) to about 1 over (Nb₂O₅), so whether a level near an edge is in a real film's gap isn't settled.", "check_against_measurements": "In HSE06, eleven vertical levels in amorphous oxides were 0.9 eV from measured absorption, photoemission and detrapping energies (root mean square), which misses our bar of 0.6, though an absorption also has the attraction that these leave out. The error in a change was 1.2 eV, against 2.1 for predicting none. HSE06's thermodynamic levels in two silicate glasses failed against redox potentials in melts: under 80% of pairs were in order, and changes were worse than predicting none. A melt compensates each charge and these cells don't, and the errors follow the defect's charge, by about 1 eV for each unit.", "definitions": "A level is the Fermi level at which two relaxed charges are equal in energy, whatever barrier lies between them. A vertical level keeps the atoms of its first charge, and has no attraction between electron and hole. Each method's edges are its own highest filled and lowest empty levels of the same cell with nothing added. They can be tail states, and they and the film's own traps can lie on the miscoordinated atoms that a fast quench leaves. U is the level at which a charge gains an electron less that at which it loses one. It is given only at sites where every carrier is on or beside the defect, so its mean needn't be the difference of the mean levels. A carrier counts as spread if under about half of it lies in a sphere of 15 atoms' volume. So small a cell can't hold a shallow, hydrogen-like state. A state with no unpaired electron is spin-restricted. Each method has its own state of each charge, which is the lowest that it found, except that one with a spread carrier has to be 0.7 eV lower to count, and one with a carrier trapped elsewhere 0.5 eV. Charges that weren't tried can be lower, as the film itself can trap further carriers. A bond is any contact within 0.45 Å of the covalent radii's sum that no third atom bridges at over 80°. Formation energies have the Fermi level at the method's own valence edge, and exchange atoms with solid Br₂ and O₂ molecules. They leave out what the glass itself gained, where undoing the defect shows a gain. An atom's spin or share is that in its Voronoi cell.", "charges_tried": ["+1", "0", "−1"], "site": "4 of 6", "place_angstrom": [9.73, 9.74, 6.96], "bonds_of_the_O_that_was_there_in_r2scan": "Al at 1.71, Al at 1.84, Al at 1.87 Å", "the_host_cells_atoms_by_number_of_bonds_in_r2scan": {"Al": {"4": 21, "5": 19, "6": 4}, "O": {"2": 3, "3": 55, "4": 8}}, "structure_before_relaxing_made_from_the_r2scan_host": {"lattice_angstrom": [[10.424, -0.027, -0.093], [-0.027, 10.313, 0.183], [-0.093, 0.183, 10.787]], "positions_angstrom": {"Al1": [9.85, 7.89, 7.23], "Al2": [8.38, 10.27, 3.46], "Al3": [8.18, 6.14, 5.24], "Al4": [0.93, 5.05, 7.98], "Al5": [5.69, 5.9, 3.45], "Al6": [1.79, 2.8, 6.66], "Al7": [2.08, 7.62, 9.2], "Al8": [0.08, 8.21, 1.06], "Al9": [9.79, 3.28, 1.02], "Al10": [8.71, 2.98, 4.95], "Al11": [10.12, 2.55, 9.22], "Al12": [8.47, 6.77, 2.45], "Al13": [10.08, 0.54, 0.66], "Al14": [3.24, 4.98, 10.33], "Al15": [7.33, 9.26, 1.21], "Al16": [2.07, 2.69, 1.3], "Al17": [3.7, 8.1, 3.71], "Al18": [0.57, 10.31, 8.27], "Al19": [4.55, 8.71, 7.82], "Al20": [1.11, 3.77, 4.0], "Al21": [7.0, 4.53, 1.14], "Al22": [7.27, 2.22, 7.83], "Al23": [0.56, 6.94, 4.16], "Al24": [3.09, 0.66, 7.78], "Al25": [1.94, 8.87, 6.0], "Al26": [5.42, 0.74, 9.89], "Al27": [2.8, 9.81, 0.2], "Al28": [8.32, 0.25, 6.35], "Al29": [4.83, 7.76, 10.85], "Al30": [5.78, 5.76, 9.36], "Al31": [1.36, 9.85, 2.83], "Al32": [8.49, 5.01, 8.98], "Al33": [4.83, 2.98, 2.82], "Al34": [5.96, 4.3, 5.68], "Al35": [7.58, 2.14, 2.01], "Al36": [8.29, 9.9, 9.42], "Al37": [4.92, 10.07, 2.38], "Al38": [0.58, 5.84, 0.12], "Al39": [6.44, 8.54, 5.09], "Al40": [7.16, 7.53, 7.83], "Al41": [3.32, 6.19, 6.44], "Al42": [2.79, 5.4, 2.52], "Al43": [4.75, 3.17, 8.2], "Al44": [2.83, 1.24, 3.98], "O45": [5.56, 4.17, 3.92], "O46": [1.97, 10.01, 4.57], "O47": [4.52, 1.31, 3.33], "O48": [7.72, 4.46, 5.35], "O49": [6.88, 5.97, 2.14], "O50": [10.33, 3.52, 5.09], "O51": [4.58, 10.24, 8.76], "O52": [5.96, 8.41, 6.79], "O53": [3.22, 9.2, 2.4], "O54": [8.24, 1.85, 3.64], "O55": [3.39, 2.39, 7.51], "O56": [9.81, 0.73, 9.14], "O57": [4.82, 5.53, 5.99], "O58": [9.09, 9.28, 0.43], "O59": [5.7, 8.5, 1.32], "O60": [8.51, 8.28, 8.72], "O61": [3.24, 8.37, 10.4], "O62": [0.69, 3.5, 2.28], "O63": [7.19, 5.14, 10.3], "O64": [3.4, 7.29, 7.88], "O65": [0.7, 7.7, 10.39], "O66": [2.95, 3.34, 10.73], "O67": [8.33, 1.98, 6.3], "O68": [3.35, 9.64, 6.79], "O69": [8.52, 3.22, 8.68], "O70": [0.81, 8.07, 2.81], "O71": [9.85, 5.92, 7.98], "O72": [3.28, 3.71, 2.51], "O73": [7.43, 0.41, 7.87], "O74": [9.67, 6.57, 1.18], "O75": [8.33, 7.39, 6.39], "O76": [7.07, 5.76, 8.03], "O77": [0.75, 3.31, 8.11], "O78": [4.43, 4.73, 8.86], "O79": [4.77, 5.8, 0.14], "O80": [2.07, 4.93, 6.65], "O81": [6.86, 10.19, 10.44], "O82": [2.08, 0.24, 9.22], "O83": [9.32, 6.28, 3.92], "O84": [8.41, 3.87, 1.92], "O85": [2.13, 5.55, 0.95], "O86": [8.74, 1.76, 0.73], "O87": [8.11, 8.49, 2.66], "O88": [1.13, 9.77, 0.95], "O89": [5.97, 3.09, 6.9], "O90": [7.7, 9.79, 5.05], "O91": [1.84, 5.76, 9.33], "O92": [1.09, 8.53, 7.98], "O93": [2.3, 2.68, 4.87], "O94": [6.9, 0.36, 2.12], "O95": [0.58, 2.12, 0.19], "O96": [2.08, 1.26, 2.37], "O97": [9.89, 4.59, 10.34], "O98": [0.5, 7.74, 5.73], "O99": [5.18, 9.02, 3.98], "O100": [2.96, 7.53, 5.2], "O101": [1.43, 1.04, 6.93], "O102": [5.89, 2.27, 9.2], "O103": [5.72, 7.63, 9.23], "O104": [1.58, 5.5, 3.81], "O105": [10.02, 0.15, 2.51], "O106": [4.37, 0.39, 0.47], "O107": [6.69, 6.85, 4.54], "O108": [6.06, 3.04, 1.57], "O109": [4.11, 6.49, 2.99], "Br110": [9.73, 9.74, 6.96]}}, "gap_in_hse06_ev": 5.44, "gap_in_r2scan_ev": 4.34, "levels": [{"charges": "+1/0", "above_valence_edge_in_hse06_ev": 5.41, "below_conduction_edge_in_hse06_ev": 0.03, "above_valence_edge_in_r2scan_ev": 4.45, "notes_on_hse06": ["Here a carrier lies mainly on the film's atoms beyond the defect's first neighbours at charge 0, in a trap that the film has anyway or that the defect made."]}, {"charges": "0/−1", "above_valence_edge_in_hse06_ev": 5.02, "below_conduction_edge_in_hse06_ev": 0.41, "above_valence_edge_in_r2scan_ev": 4.22, "notes_on_hse06": ["Here a carrier lies mainly on the film's atoms beyond the defect's first neighbours at charge 0 and −1, in a trap that the film has anyway or that the defect made."]}, {"charges": "+1/−1", "above_valence_edge_in_hse06_ev": 5.21, "below_conduction_edge_in_hse06_ev": 0.22, "above_valence_edge_in_r2scan_ev": 4.33, "notes_on_hse06": ["Here a carrier lies mainly on the film's atoms beyond the defect's first neighbours at charge −1, in a trap that the film has anyway or that the defect made."]}], "states_in_hse06": [{"charge": "+1", "unpaired_electrons": 0, "lowest_of_the_charges_tried_at_fermi_levels": "below 5.21 eV", "formation_energy_in_r2scan_ev": 2.39, "correction_included_in_hse06_ev": 0.39, "bonds_of_the_added_Br": "Al at 2.29, Al at 2.66 Å", "unpaired_electrons_tried_in_either_method": [0], "starts": {"HSE06": 1, "r²SCAN": 7}, "largest_force_ev_per_angstrom": 0.025, "relaxed_positions_of_atoms_that_moved_over_0.15_angstrom": {"Al1": [9.88, 7.63, 7.32], "Al17": [3.5, 8.15, 3.59], "Al18": [0.8, 10.37, 8.58], "Al27": [2.88, 9.74, 0.37], "Al28": [7.93, 0.43, 6.15], "Al39": [6.18, 8.55, 5.05], "O46": [2.17, 9.88, 4.47], "O53": [3.21, 9.2, 2.18], "O60": [8.57, 8.41, 8.53], "O64": [3.25, 7.32, 7.83], "O67": [8.02, 2.14, 6.2], "O82": [2.26, 0.26, 9.37], "O89": [5.92, 3.24, 6.96], "O90": [7.29, 9.88, 4.96], "O92": [0.89, 8.65, 8.08], "O98": [0.61, 7.55, 5.89], "O99": [4.99, 9.02, 3.89], "O101": [1.49, 1.03, 7.13], "Br110": [10.02, 10.24, 5.58]}}, {"charge": "0", "unpaired_electrons": 1, "carriers": "some trapped elsewhere in the film", "formation_energy_in_r2scan_ev": 6.84, "bonds_of_the_added_Br": "Al at 2.60, Al at 2.67 Å", "atoms_with_most_spin": [{"atom": "Al28", "spin": 0.57, "from_the_added_atom_angstrom": 3.2, "bonds": "O at 1.76, O at 1.77, O at 1.80 Å"}], "other_minima": [{"uncorrected_energy_over_this_in_hse06_ev": 0.2, "unpaired_electrons": 1, "carriers": "some spread over the cell"}], "unpaired_electrons_tried_in_either_method": [1], "starts": {"HSE06": 3, "r²SCAN": 13}, "largest_force_ev_per_angstrom": 0.024, "relaxed_positions_of_atoms_that_moved_over_0.15_angstrom": {"Al1": [9.84, 7.65, 7.31], "Al2": [8.46, 10.22, 3.58], "Al17": [3.46, 8.18, 3.61], "Al18": [0.77, 10.37, 8.53], "Al27": [2.88, 9.74, 0.35], "Al28": [7.03, 0.59, 6.09], "Al39": [6.19, 8.51, 5.03], "O46": [2.24, 9.86, 4.43], "O53": [3.22, 9.2, 2.16], "O60": [8.55, 8.41, 8.53], "O67": [7.96, 2.08, 6.21], "O82": [2.23, 0.26, 9.35], "O89": [5.96, 3.35, 7.06], "O90": [7.35, 9.79, 4.95], "O92": [0.87, 8.64, 8.09], "O98": [0.59, 7.45, 5.93], "O99": [5.0, 8.99, 3.88], "O101": [1.49, 1.08, 7.13], "Br110": [10.0, 10.12, 5.67]}}, {"charge": "−1", "unpaired_electrons": 0, "carriers": "some trapped elsewhere in the film", "lowest_of_the_charges_tried_at_fermi_levels": "above 5.21 eV", "formation_energy_in_r2scan_ev": 11.05, "correction_included_in_hse06_ev": 0.18, "bonds_of_the_added_Br": "Al at 2.68, Al at 2.73, Al at 2.81 Å", "trapped_pairs": [{"what": "a pair of electrons", "mainly_on": [{"atom": "Al28", "share": 0.38, "from_the_added_atom_angstrom": 3.4, "bonds": "O at 1.80, O at 1.82, O at 1.93 Å"}, {"atom": "Al34", "share": 0.2, "from_the_added_atom_angstrom": 5.8, "bonds": "O at 1.76, O at 1.84, O at 1.88, O at 1.90 Å"}]}], "other_minima": [{"uncorrected_energy_over_this_in_hse06_ev": 0.72, "unpaired_electrons": 2}], "unpaired_electrons_tried_in_either_method": [0, 2], "starts": {"HSE06": 2, "r²SCAN": 19}, "largest_force_ev_per_angstrom": 0.024, "relaxed_positions_of_atoms_that_moved_over_0.15_angstrom": {"Al1": [9.87, 7.65, 7.24], "Al5": [5.54, 5.82, 3.74], "Al6": [1.93, 2.84, 6.71], "Al17": [3.55, 8.14, 3.57], "Al18": [0.75, 10.35, 8.43], "Al22": [7.29, 2.45, 7.9], "Al27": [2.86, 9.73, 0.32], "Al28": [6.86, 1.07, 5.81], "Al32": [8.53, 5.06, 9.12], "Al33": [4.8, 2.91, 2.63], "Al34": [5.85, 3.79, 5.51], "Al36": [8.16, 10.1, 9.02], "Al39": [6.22, 8.58, 5.03], "Al41": [3.38, 6.11, 6.31], "Al43": [4.79, 3.27, 8.34], "O45": [5.52, 4.04, 3.72], "O46": [2.25, 9.87, 4.43], "O47": [4.51, 1.25, 3.12], "O48": [7.57, 4.45, 5.14], "O49": [6.82, 5.96, 2.3], "O53": [3.24, 9.15, 2.13], "O56": [9.76, 0.75, 8.88], "O57": [4.78, 5.36, 5.58], "O59": [5.8, 8.54, 1.22], "O60": [8.54, 8.5, 8.44], "O67": [8.19, 2.21, 6.3], "O68": [3.25, 9.58, 6.88], "O73": [7.16, 0.64, 7.66], "O76": [7.18, 5.88, 8.19], "O81": [6.97, 10.22, 10.31], "O89": [6.09, 3.6, 7.24], "O90": [7.28, 9.95, 4.99], "O92": [0.9, 8.59, 8.07], "O98": [0.66, 7.41, 5.88], "O99": [5.03, 9.01, 3.85], "O101": [1.54, 1.11, 7.09], "Br110": [9.98, 10.02, 5.74]}}]}